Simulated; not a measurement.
{"formula": "La4ZnIn2", "space_group": "R-3m", "property": "magnetic moments under pressure", "method": {"name": "r²SCAN, from cells of slightly less and more volume with the shape and atoms relaxed, at 0 K", "program": "dft", "known_error": "In our tests of r²SCAN on three strongly magnetic metals, the net moment's fall with pressure was within 12% of the measured one in two of them, but three times too small in YFe₂, and in 29 crystals whose d ln m/d ln V was 1 or more, another meta-GGA found no magnetic order in half, and typically differed by a factor of two in the rest."}, "caution": "The crystal's structure or ground state is in some doubt; see the notes after the results.", "values": {"log_moment_slope_with_log_volume": 2.03, "hydrostatic_bulk_modulus_GPa": 39.8}, "structure": {"cell": {"a": 5.478, "c": 26.758}, "sites": [["La", "6c", 0, 0, 0.1245], ["La", "6c", 0, 0, 0.3753], ["Zn", "3a", 0, 0, 0], ["In", "6c", 0, 0, 0.2498]], "relaxed_in": "r²SCAN", "starting_structure": "a calculated one from the Alexandria database"}, "ground_state": {"method": "r²SCAN", "program": "dft", "energy_above_hull_meV_per_atom": 97, "magnetic_order": "antiferromagnetic", "kind_of_order_is_decided_in_this_method": false}, "notes_on_the_results": {"notes": ["With 2% less and more volume (steps of 0.02 in ln V), and the shape and atoms relaxed, in the same magnetic order, the pressure changes by +0.82 and −0.77 GPa, which is a bulk modulus of 39.8 GPa. Each 1% of volume changes a by 0.31% and c by 0.37%.", "The integral of the spin density's size, which is 0.21 μB per atom, changes by −4.37% when squeezed and by +3.76% when stretched, so d ln m/d ln V is 2.03.", "The remaining notes are on the crystal's structure and ground state.", "The magnetic order is undecided, since the lowest states are too close to rank with confidence. DFT often gives a metal weak moments that the real one lacks, so this one's may not be real."]}, "run_times": {"this_property": ["r²SCAN relaxation in a fixed cell, 5 runs (14 atoms, 256 k-points, spin-polarised): from 35 s (1 step) to 66 s (2 steps) on 16 vCPUs (Intel Xeon), summing to 4.4 min."]}}